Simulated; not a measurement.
{"formula": "HfB2", "space_group": "P6/mmm", "property": "relaxed structure and ground state", "method": {"name": "PBEsol", "program": "VASP 6.6.1", "in_general": "The crystal is relaxed with density functional theory in VASP, a plane-wave PAW code, using PBEsol, a GGA functional, with spin. DFT starts from a learned potential's guess (PET-MAD or PET-OMat) where that lies near the starting structure, and from the starting structure too where the guess goes far. A few collinear magnetic orders are tried wherever a moment survives, and the relaxation keeps the starting symmetry unless such an order lowers it. All this is at 0 K, for perfectly ordered crystals, without zero-point energy, spin–orbit coupling, a Hubbard U or long-range dispersion forces. VASP gives the energies, forces and stresses, and our own optimiser moves the atoms and the cell, with the stress corrected for the finite cutoff."}, "structure": {"cell": {"a": 3.128, "c": 3.455}, "sites": [["Hf", "1a", 0, 0, 0], ["B", "2d", "1/3", "2/3", 0.5]], "relaxed_in": "PBEsol", "starting_structure": "a measured one from the Crystallography Open Database", "before_relaxation": {"space_group": "P6/mmm", "cell": {"a": 3.14, "c": 3.48}, "sites": [["Hf", "1a", 0, 0, 0], ["B", "2d", "1/3", "2/3", 0.5]]}}, "values": {"volume_Å3_per_atom": 9.76, "density_g_per_cm3": 11.35, "formation_energy_eV_per_atom": -1.078, "band_gap_eV": 0.0, "magnetic_order": "none"}, "measured": ["Measured at an unlisted temperature: a = 3.140 Å and c = 3.480 Å (Holleck, Journal of Nuclear Materials, 1967; COD 1510711). The relaxed volume is 1.5% smaller."], "notes_on_the_results": {"notes": ["Relaxed HfB₂: space group P6/mmm, 3 atoms in the primitive cell, 9.76 Å³ per atom, 11.35 g/cm³", "Neighbours: Hf has 12 B at 2.50 Å and 8 Hf (6 at 3.13 and 2 at 3.45 Å). B has 3 B at 1.81 Å and 6 Hf at 2.50 Å.", "Formation energy: −1.078 eV per atom, from hcp Hf (space group P6_3/mmc) and α-rhombohedral B (space group R-3m).", "Magnetism: no moments. No lower state came from starting with parallel spins.", "Band gap (PBEsol): none, so it is a metal. Its electrons could fill whole bands, but these overlap the next by at least 1.36 eV. The density of states at the Fermi level, averaged over about 0.1 eV, is 0.09 per eV per atom."]}, "run_times": {"this_calculation": ["VASP, PBEsol single point, 3 runs (3 atoms, light settings): from 6 s (900 k-points, spin-polarised) to 9 s (6×6×6 k-mesh, spin-polarised) on 16 vCPUs, summing to 23 s.", "The learned potential PET-OMat, finite-difference Hessian to precondition DFT's relaxation, 2 runs (3 atoms): 8 to 10 s each on 4 vCPUs (AMD EPYC).", "VASP, PBEsol relaxation, 2 runs (3 atoms, 3 steps): 16 s (900 k-points) and 27 s (4,624 k-points) on 16 vCPUs (Intel Xeon).", "VASP, PBEsol single point with band energies (3 atoms, 1,859 k-points, bands at 288 k-points): 9 s on 16 vCPUs (AMD EPYC).", "Together these used 21 vCPU-minutes."]}}